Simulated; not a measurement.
{"formula": "BaNi2Si2", "space_group": "I4/mmm", "property": "relaxed structure and formation energy", "method": {"name": "r²SCAN", "program": "dft", "known_error": "On alloys and other crystals with few anions or none in our tests, it missed measured formation enthalpies by 0.05 eV per atom and volumes by 1.5% on average. Its competing phases and elements may have used any of our builds. Put on one zero, their energies agreed within 0.13 meV per atom in nine of ten, but about one magnetic run in fifty ended in another state."}, "notes": ["A learned potential took the relaxation's first steps, and DFT finished it. No distortion of lower symmetry was looked for, except any that an order of spins or orbitals brings, so the crystal may be unstable against one.", "The hull is built from a list of measured and predicted phases of these elements, in the same method. Most of those were relaxed by a learned potential and then loosely by DFT, which in a few left the potential's cell as it was.", "In our tests the cohesive energies of 22 transition metals missed by 0.4 eV per atom on average, and a compound carries its elements' errors in proportion.", "The states at the Fermi level are averaged over about 0.1 eV.", "The formation energy is relative to bcc Ba, ferromagnetic fcc Ni and diamond Si."], "structure": {"cell": {"a": 4.075, "c": 11.721}, "sites": [["Ba", "2a", 0, 0, 0], ["Ni", "4d", 0, 0.5, 0.25], ["Si", "4e", 0, 0, 0.3328]], "relaxed_in": "r²SCAN", "before_relaxation": {"source": "a calculated one from the Alexandria database", "space_group": "I4/mmm", "cell": {"a": 4.102, "c": 11.704}, "sites": [["Ba", "2a", 0, 0, 0], ["Ni", "4d", 0, 0.5, 0.25], ["Si", "4e", 0, 0, 0.3355]]}}, "values": {"formation_energy_eV_per_atom": -0.517, "energy_above_hull_meV_per_atom": 77, "cohesive_energy_eV_per_atom": 4.65, "band_gap_eV": 0.0, "states_at_fermi_level_per_eV_per_atom": 0.47, "unenhanced_sommerfeld_coefficient_mJ_per_K2_per_mol_of_atoms": 1.1, "density_g_per_cm3": 5.3, "volume_Å3_per_atom": 19.46, "magnetic_order": "none", "dimensions_of_bonding": 3, "is_polar": false, "nearest_neighbours_Å": {"Ni–Si": 2.26, "Ba–Si": 3.48}, "neighbours": {"Ba": "10 Si (8 at 3.48 and 2 at 3.90 Å), 8 Ni at 3.57 Å and 4 Ba at 4.07 Å", "Ni": "4 Si at 2.26 Å, 4 Ni at 2.88 Å and 4 Ba at 3.57 Å", "Si": "4 Ni at 2.26 Å, 4 Si at 3.47 Å and 4 Ba at 3.48 Å [1 more Ba at 3.90 Å]"}, "lowest_mixture_of_other_formulas": [{"formula": "Ba2Ni5Si4", "space_group": "C2/m", "share_of_atoms": 0.733, "formation_energy_eV_per_atom": -0.554, "structure_is_by_analogy": true}, {"formula": "BaNiSi2", "space_group": "Pmmn", "share_of_atoms": 0.267, "formation_energy_eV_per_atom": -0.57, "structure_is_from": "Alexandria"}], "energy_above_that_mixture_meV_per_atom": 41}, "measured": ["Measured on BaSi2Ni2 (Cmcm): volume 19.70 Å³/atom (diffraction)."], "notes_on_the_results": {"notes": ["The crystal lies 77 meV per atom above another structure of this formula, a measured one (COD 7221340) in space group Cmcm. That structure has a formation energy of −0.594 eV per atom and 19.7 Å³ per atom, and is listed with 10 atoms in its primitive cell. On its own mesh of k-points, that structure's gap is zero in r²SCAN.", "The relaxed crystal is itself among the listed phases, one built by analogy with a form of BaNi₂Ge₂.", "No lower state came from starting with parallel or opposed spins."]}, "run_times": {"relaxation_and_ground_state": ["The learned potential PET-OMat, first guess at the structure, which DFT may not use (5 atoms): 10 s on 4 vCPUs (Intel Xeon).", "r²SCAN single point, 12 runs: from 6 s (5 atoms, 400 k-points, light settings) to 21 s (5 atoms, 864 k-points) on 4 vCPUs (Intel Xeon), summing to 2.8 min.", "r²SCAN relaxation (5 atoms, 400 k-points, 4 steps): 22 s on 4 vCPUs (Intel Xeon).", "r²SCAN single point with band energies (5 atoms, 512 k-points, bands at 187 k-points): 16 s on 4 vCPUs (Intel Xeon).", "Together these used 14 vCPU-minutes."]}}